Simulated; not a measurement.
{"formula": "LaFeRhGe2", "space_group": "I-4m2", "property": "surface energy and work function", "of": {"face": "(1 0 3)", "terminations": ["half a plane of Fe, with Ge at 0.35 Å beneath it as cut", "half a plane of Fe, with Rh at 1.35 Å beneath it as cut"]}, "method": {"name": "r²SCAN on a slab", "program": "dft", "known_error": "In our r²SCAN tests on four faces of Fe and Ni, work functions were 0.25 to 1.0 eV too low, and Fe's mean surface energy matched measurement; other magnets' are untested."}, "notes": ["The slab was started in the crystal's magnetic order, and no other was tried at the face.", "The surface stress is rough: in our test on one face of a metal, it went from 0.8 to 1.9 N/m with the mesh and the thickness.", "The moments are sizes, for each element's outermost atoms, however deep those lie. Each is within a sphere whose radius is about 0.4 of its atom's shortest bond, so a change in that bond at the face changes the value by that alone.", "The cut leaves half of one plane on each side, and a face that ends in a whole plane can have very different values.", "The slab's two sides differ, so its energy and stress are their means, and any pair of numbers is in the order of the terminations.", "The slab is bare and stoichiometric. A learned potential (PET-OMat) chose its cut and starting positions, from which r²SCAN relaxed it, with its middle held. A reconstruction may have been missed, and no other thickness was tried.", "The remaining notes are on the crystal's structure and ground state.", "r²SCAN puts the magnetic metals Cr, Fe and Co too low in energy beside many of their compounds, so one that has been made can seem unstable, most of all where that element is among its competing phases.", "r²SCAN can give a metal moments that are too large, or that the real one lacks, and can choose the wrong order."], "caution": "Some of these results are doubtful; see the notes after them.", "structure": {"cell": {"a": 4.187, "c": 10.605}, "sites": [["La", "2a", 0, 0, 0], ["Fe", "2c", 0, 0.5, 0.25], ["Rh", "2d", 0, 0.5, 0.75], ["Ge", "4e", 0, 0, 0.3732]], "relaxed_in": "r²SCAN", "starting_structure": "a calculated one, made by putting other elements into a structure from the Materials Project or the Crystallography Open Database and relaxing it with the learned potential PET-OMat", "slab": {"atoms": 40, "thickness_A": 10.8, "surface_cell": {"a": 8.37, "b": 8.47, "gamma": 75.9}}}, "values": {"mean_surface_energy_J_per_m2": 1.23, "work_function_eV": [3.8, 3.64], "mean_tensile_surface_stress_averaged_over_directions_N_per_m": 0.8, "outer_atoms_move_out_from_slab_middle_A": [{"Fe": -0.47}, {"Fe": -0.56}], "moment_within_spheres_of_topmost_atoms_μB": [{"Fe": 2.68}, {"Fe": 3.03}], "their_moment_within_spheres_in_the_crystal_μB": [{"Fe": 2.9}, {"Fe": 2.9}]}, "ground_state": {"method": "r²SCAN", "program": "dft", "energy_above_hull_meV_per_atom": 60, "magnetic_order": "antiferromagnetic"}, "notes_on_the_results": {"notes": ["Relaxing forms new Fe–Fe bonds of 2.31 Å.", "It moves Fe atoms by up to 3.0 Å, so the values are of a face that has rearranged, and may no longer end as it was cut.", "The cut breaks 11.6 La–Ge (3.24 to 3.26 Å), 8.7 La–Fe (3.38 Å), 8.7 La–Rh (3.38 Å), 5.8 Fe–Ge (2.47 Å), 5.8 Fe–Rh (2.95 to 2.97 Å), 2.9 Ge–Ge (2.69 Å) and 2.9 Rh–Ge (2.47 Å) bonds per nm², for the two new faces together.", "Another cut of this face gives 1.13 J/m², as the mean of its two sides.", "The remaining notes are on the crystal's structure and ground state.", "In its magnetic order, a distortion strains the crystal by up to 0.3%, which is averaged out in the structure that is given."]}, "run_times": {"this_property": ["The learned potential PET-OMat, first guess at the structure, which DFT may not use (10 atoms): 10 s on 4 vCPUs (AMD EPYC).", "The learned potential PET-OMat, screening and relaxations of candidate slabs, 3 runs (at most 96 atoms): from 75 s (1 face) to 3.2 min (12 faces) on 16 vCPUs (AMD EPYC), summing to 7.1 min.", "r²SCAN relaxation in a fixed cell, 6 runs (spin-polarised, cell with vacuum): from 1.8 min (20 atoms, 49 k-points, 4 steps) to 18 min (60 atoms, 20 k-points, 7 steps) on 16 vCPUs, summing to 38 min.", "r²SCAN single point, 10 runs (spin-polarised): from 49 s (20 atoms, 100 k-points, cell with vacuum) to 13 min (60 atoms, 35 k-points, cell with vacuum) on 16 vCPUs, summing to 38 min.", "Together these used 22 vCPU-hours.", "These runs were for 6 cuts of its faces together."]}}